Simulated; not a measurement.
{"formula": "LiZrRuSb", "space_group": "F-43m", "property": "relaxed structure and formation energy", "method": {"name": "r²SCAN", "program": "dft", "known_error": "On compounds other than oxides and halides in our tests, it missed measured formation enthalpies by 0.06 eV per atom and volumes by 1.6% on average. Its competing phases and elements may have used any of our builds. Put on one zero, their energies agreed within 0.13 meV per atom in nine of ten, but about one magnetic run in fifty ended in another state."}, "notes": ["A learned potential took the relaxation's first steps, and DFT finished it. No distortion of lower symmetry was looked for, except any that an order of spins or orbitals brings, so the crystal may be unstable against one.", "The values with spin–orbit coupling rest on a further run, with no atom moved. All the others leave it out.", "The hull is built from a list of measured and predicted phases of these elements, in the same method. Most of those were relaxed by a learned potential and then loosely by DFT, which in a few left the potential's cell as it was.", "In our tests the cohesive energies of 22 transition metals missed by 0.4 eV per atom on average, and a compound carries its elements' errors in proportion.", "Our list of phases has no other structure of this formula, so none was compared.", "The gap in r²SCAN is typically 20 to 30% too narrow, by our tests."], "values": {"formation_energy_eV_per_atom": -0.701, "energy_above_hull_meV_per_atom": 28, "cohesive_energy_eV_per_atom": 4.73, "band_gap_eV": 1.48, "gap_is_direct": false, "least_direct_gap_eV": 2.1, "density_g_per_cm3": 8.05, "volume_Å3_per_atom": 16.55, "magnetic_order": "none", "formation_energy_with_spin_orbit_eV_per_atom": -0.698, "band_gap_with_spin_orbit_eV": 1.46, "least_direct_gap_with_spin_orbit_eV": 2.09, "dimensions_of_bonding": 3, "is_polar": false, "nearest_neighbours_Å": {"Li–Sb": 2.78, "Li–Zr": 2.78, "Zr–Ru": 2.78}, "neighbours": {"Li": "4 Zr at 2.78 Å, 4 Sb at 2.78 Å and 6 Ru at 3.21 Å", "Zr": "4 Ru at 2.78 Å, 4 Li at 2.78 Å and 6 Sb at 3.21 Å", "Ru": "4 Zr at 2.78 Å, 4 Sb at 2.78 Å and 6 Li at 3.21 Å", "Sb": "4 Li at 2.78 Å, 4 Ru at 2.78 Å and 6 Zr at 3.21 Å"}, "lowest_mixture_of_other_formulas": [{"formula": "Zr2Ru3Sb2", "space_group": "R3m", "share_of_atoms": 0.432, "formation_energy_eV_per_atom": -0.698, "structure_is_from": "OQMD"}, {"formula": "Li3Sb", "space_group": "P6_3/mmc", "share_of_atoms": 0.333, "formation_energy_eV_per_atom": -0.742, "structure_is_from": "the Materials Project"}, {"formula": "ZrRu", "space_group": "Pm-3m", "share_of_atoms": 0.13, "formation_energy_eV_per_atom": -0.72, "structure_is_from": "the Materials Project"}, {"formula": "Zr10Sb7", "space_group": "P-31m", "share_of_atoms": 0.105, "formation_energy_eV_per_atom": -0.831, "structure_is_from": "our own calculations"}], "energy_above_that_mixture_meV_per_atom": 28}, "structure": {"cell": {"a": 6.421}, "sites": [["Li", "4a", 0, 0, 0], ["Zr", "4c", 0.25, 0.25, 0.25], ["Ru", "4b", 0.5, 0.5, 0.5], ["Sb", "4d", 0.75, 0.75, 0.75]], "relaxed_in": "r²SCAN", "before_relaxation": {"source": "a calculated one from the Open Quantum Materials Database", "space_group": "F-43m", "cell": {"a": 6.447}, "sites": [["Li", "4a", 0, 0, 0], ["Zr", "4c", 0.25, 0.25, 0.25], ["Ru", "4b", 0.5, 0.5, 0.5], ["Sb", "4d", 0.75, 0.75, 0.75]]}}, "notes_on_the_results": {"notes": ["The formation energy is relative to bcc Li, ω-Zr (lower in r²SCAN than its usual form), hcp Ru and rhombohedral Sb.", "No moments survive from a start with parallel spins.", "The band gap is indirect, from L to X. The least direct gap lies at L."]}, "run_times": {"relaxation_and_ground_state": ["The learned potential PET-MAD, first guess at the structure, which DFT may not use (4 atoms): 16 s on 4 vCPUs (AMD EPYC).", "r²SCAN single point, 3 runs (4 atoms): from 3 s (5×5×5 k-mesh) to 7 s (5×5×5 k-mesh, spin-polarised) on 4 vCPUs (Intel Xeon), summing to 15 s.", "r²SCAN relaxation (4 atoms, 5×5×5 k-mesh, 4 steps): 8 s on 4 vCPUs (Intel Xeon).", "r²SCAN single point with band energies, 3 runs (4 atoms, 5×5×5 k-mesh): from 4 s (bands at 7 k-points) to 6 s (bands at 20 k-points) on 4 vCPUs (Intel Xeon), summing to 15 s.", "r²SCAN+SOC single point with band energies (4 atoms, 5×5×5 k-mesh, bands at 9 k-points): 5 s on 4 vCPUs (Intel Xeon).", "Together these used 3.9 vCPU-minutes."]}}